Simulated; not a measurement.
{"series": "Zr in the voids of amorphous alloys that are about half Co", "what_changes": "the other metal", "about": "These values are gathered from the members' own records, and the series may have further members that aren't given here. A pair of members is compared in the methods that have both. The methods disagree on it if two put it in opposite orders, each by more than any stated margin, and it's otherwise too close to tell if one is within that margin. Signs are counted likewise. A percentage is null where the mean size is within the margin. Agreement between methods doesn't show that they're right.", "quantities": [{"quantity": "the mean solution energy of an extra atom that was put into a void, against its element, in eV", "methods_and_checks": ["Plane-wave PAW DFT, on paths that a learned potential proposed, in cells of 100 to 120 atoms that learned potentials quenched. The other methods are single points on them, and PBEsol's and RPBE's are scaled to their own volumes. This missed its check. In 16 scored cases in glasses of metals alone, the main method's mean barrier was on average 48% from the measured activation energy of diffusion (Hahn et al., 1987; Dörner and Mehrer, 1991; Sharma et al., 1994; Faupel et al., 2003; Rigoni et al., 2024), and too low in all, where our mark was 20%. So these single hops' barriers and rates shouldn't be taken for those of long-range diffusion. Changes between guests in one glass were off by a mean of 0.18 eV, or 65% of their measured size, and 8 of the 8 over 0.3 eV had the right sign. Ag's mean barrier in CuZr was 32% over a doubtful measurement that we had set aside beforehand. No solution energy was checked. Sites differ, so in nitrides and carbides a case's mean solution energy has a standard error of about 0.24 eV (34% of its typical size), and its mean barrier one of 0.23 eV (18%). In other hosts those are 0.16 eV (26%) and 0.18 eV (16%)."], "members": [{"member": "amorphous Co₅₀Ti₅₀"}, {"member": "amorphous Co₅₀Zr₅₀"}, {"member": "amorphous Co₅₀Ta₅₀"}, {"member": "amorphous Co₅₅W₄₅"}]}, {"quantity": "the mean barrier of the lowest single hop that was found from where it came to rest, in eV", "methods_and_checks": ["Plane-wave PAW DFT, on paths that a learned potential proposed, in cells of 100 to 120 atoms that learned potentials quenched. The other methods are single points on them, and PBEsol's and RPBE's are scaled to their own volumes. This missed its check. In 16 scored cases in glasses of metals alone, the main method's mean barrier was on average 48% from the measured activation energy of diffusion (Hahn et al., 1987; Dörner and Mehrer, 1991; Sharma et al., 1994; Faupel et al., 2003; Rigoni et al., 2024), and too low in all, where our mark was 20%. So these single hops' barriers and rates shouldn't be taken for those of long-range diffusion. Changes between guests in one glass were off by a mean of 0.18 eV, or 65% of their measured size, and 8 of the 8 over 0.3 eV had the right sign. Ag's mean barrier in CuZr was 32% over a doubtful measurement that we had set aside beforehand. No solution energy was checked. Sites differ, so in nitrides and carbides a case's mean solution energy has a standard error of about 0.24 eV (34% of its typical size), and its mean barrier one of 0.23 eV (18%). In other hosts those are 0.16 eV (26%) and 0.18 eV (16%)."], "members": [{"member": "amorphous Co₅₀Ti₅₀"}, {"member": "amorphous Co₅₀Zr₅₀"}, {"member": "amorphous Co₅₀Ta₅₀"}, {"member": "amorphous Co₅₅W₄₅"}]}, {"quantity": "the mean energy at that hop's top, against the guest's element, in eV", "methods_and_checks": ["Plane-wave PAW DFT, on paths that a learned potential proposed, in cells of 100 to 120 atoms that learned potentials quenched. The other methods are single points on them, and PBEsol's and RPBE's are scaled to their own volumes. This missed its check. In 16 scored cases in glasses of metals alone, the main method's mean barrier was on average 48% from the measured activation energy of diffusion (Hahn et al., 1987; Dörner and Mehrer, 1991; Sharma et al., 1994; Faupel et al., 2003; Rigoni et al., 2024), and too low in all, where our mark was 20%. So these single hops' barriers and rates shouldn't be taken for those of long-range diffusion. Changes between guests in one glass were off by a mean of 0.18 eV, or 65% of their measured size, and 8 of the 8 over 0.3 eV had the right sign. Ag's mean barrier in CuZr was 32% over a doubtful measurement that we had set aside beforehand. No solution energy was checked. Sites differ, so in nitrides and carbides a case's mean solution energy has a standard error of about 0.24 eV (34% of its typical size), and its mean barrier one of 0.23 eV (18%). In other hosts those are 0.16 eV (26%) and 0.18 eV (16%)."], "members": [{"member": "amorphous Co₅₀Ti₅₀"}, {"member": "amorphous Co₅₀Zr₅₀"}, {"member": "amorphous Co₅₀Ta₅₀"}, {"member": "amorphous Co₅₅W₄₅"}]}]}